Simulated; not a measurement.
{"material": "amorphous SiO₂/largely crystalline HfO₂ with an oxide layer of 50% Be and 50% In", "family": "dipole layers between amorphous silica and largely crystalline hafnia", "design": {"dopant": "Be", "codopant": "In", "share": 50}, "added_cations_1e14_per_cm2": {"Be": 3.63, "In": 3.63}, "method": "Learned potentials made this structure. NEP89 quenched the two films, and PET-MAD relaxed them, and then, with every mass set to 25 u, melted the middle of the stack at 5000 K, held it at 3200 K for 4.5 ps, cooled it to 1400 K in 9 ps and then to 100 K, and relaxed it. r²SCAN at 500 eV (PAW, Γ point, dipole correction) then relaxed it for up to 12 steps, towards 0.12 eV/Å. Atoms tagged 0 stayed where the potentials put them, and those tagged 2 moved as one body. The undoped stacks' and crystalline oxides' values were calculated beforehand in the DFT code, with the same PAW files. A threshold shift is the vacuum step of a blank, which is the same stack with a layer of HfO₂, less this stack's.", "check_against_measurements": "This method missed its check: for six elements, differences between mean shifts were 0.32 V off, where 0.25 was allowed and predicting no change gives 0.44. That supports a large change's direction, and not its size. The other quantities are unchecked. No measured shift was compared for Be. No measured shift was compared for In.", "limits": "There is no silicon channel, gate metal or fixed charge, and the layer was put at the interface by hand. The potentials have no explicit long-range electrostatics. PET-MAD's energies favour large dipoles more than r²SCAN's do, so it probably exaggerates differences between layers. The slab's free faces can set its gap. The melt's height is fixed by an assumed volume for each oxide, which the added thickness mostly repeats.", "note": "This is one small glass. Its step scatters from glass to glass by 0.6 to 1.2 V, depending on the layer, so only the mean of many is a prediction. A state's shares are as the DFT code divides it among the atoms, and another division would give other shares.", "zero_of_the_shifts": "The blank only adds HfO₂ to HfO₂, which should shift nothing, yet its vacuum step lies 0.26 ± 0.05 V from that of the stack with no layer, for an unknown cause. So the zero of these shifts is unsure by about that much, and those from the blank were mostly more negative than the measured ones. This layer's mean shift is negative from the blank and positive from the stack with no layer, so the calculation doesn't show which way it moves a threshold.", "threshold_shift_of_all_cells_V": {"mean": -0.078, "standard_error": 0.077, "cells": 125, "mean_from_the_stack_with_no_layer": 0.182}, "r2SCAN": {"vacuum_step_hafnia_less_silica_eV": -1.097, "slab_gap_eV": 3.118, "highest_filled_state_shares": {"Si": 0.0, "O": 0.93, "Hf": 0.04, "Be": 0.0, "In": 0.03}, "lowest_empty_state_shares": {"Si": 0.02, "O": 0.53, "Hf": 0.05, "Be": 0.03, "In": 0.37}, "threshold_shift_V": -0.447, "largest_force_left_eV_per_angstrom": 0.053, "dopants": {"Be": {"effective_coordination_number": 3.62, "oxygen_bond_angstrom": 1.607, "share_of_its_oxygens_on_Si": 0.21, "share_of_its_oxygens_on_Hf": 0.71}, "In": {"effective_coordination_number": 4.27, "oxygen_bond_angstrom": 2.1, "share_of_its_oxygens_on_Si": 0.29, "share_of_its_oxygens_on_Hf": 0.5}}, "Si_O_Si_bridges": 46, "oxygens_on_one_Si": 4, "O_O_bonds": 0}, "structure_from_the_learned_potentials": {"cell_angstrom": [10.5, 10.5, 28.0], "elements": "Si O Si Si Si O O O O Si O O Si O O O O O Si O O Si O O Si Si O Si O Si O O O O Si O O Si O Si O O O Si Si O Si Si Si O Si O O O Si O O O O O O O O Si O O O O O Si O O Hf O Hf O O O O O O Hf O O O Hf Hf O Hf O O Hf Hf Hf O O Hf O Hf O O Hf Hf Hf O Hf O O O Hf O O Hf Hf Hf O O O O O O Hf O O Hf O O O O O O O O O O Hf O O Hf Hf O O O O Be O O O In O In In Be Be O In O O O O Be O", "tags": "000010011100010000011100110110011101101110000110110000111001101111001000221212122212212122222111211121122122221122122121122111222221111112111111111111111111111111", "positions_angstrom": [[8.664, 9.329, 6.117], [10.185, 8.838, 6.056], [7.684, 6.596, 5.97], [7.259, 2.282, 8.396], [7.884, 8.704, 11.475], [2.057, 10.131, 6.038], [5.978, 1.662, 7.602], [2.68, 5.508, 11.153], [4.512, 7.191, 12.134], [2.832, 2.385, 8.961], [9.453, 3.037, 5.123], [3.985, 9.291, 7.513], [4.941, 5.082, 6.143], [10.116, 10.411, 9.296], [10.035, 4.465, 7.372], [1.264, 8.725, 8.102], [8.048, 9.364, 7.637], [1.68, 3.224, 8.169], [7.469, 8.053, 8.436], [1.93, 9.91, 10.423], [3.634, 7.429, 9.601], [2.384, 0.597, 11.424], [6.226, 5.941, 5.627], [8.746, 0.332, 5.507], [5.281, 4.389, 9.074], [4.012, 6.409, 10.871], [8.416, 2.32, 7.28], [9.106, 0.726, 10.244], [4.184, 3.218, 9.149], [5.539, 1.998, 6.056], [4.389, 0.881, 5.786], [0.329, 6.166, 12.217], [0.144, 8.054, 10.408], [7.782, 1.28, 9.543], [3.386, 0.126, 6.827], [2.494, 1.913, 10.473], [0.501, 4.941, 9.826], [2.026, 5.938, 5.991], [8.59, 10.196, 11.44], [5.287, 10.228, 11.497], [6.769, 3.704, 9.005], [6.88, 1.986, 5.134], [7.811, 8.13, 5.369], [4.512, 8.522, 8.814], [0.859, 4.606, 8.286], [9.84, 1.949, 10.977], [0.17, 2.308, 12.339], [1.22, 8.806, 6.48], [1.146, 5.075, 11.317], [5.168, 5.378, 10.331], [9.922, 4.499, 5.743], [8.8, 5.603, 5.348], [1.813, 5.718, 7.591], [5.887, 7.891, 8.296], [0.015, 7.743, 12.0], [0.939, 3.704, 12.152], [6.377, 8.945, 12.11], [4.932, 5.23, 7.747], [3.539, 5.602, 5.525], [1.271, 1.097, 12.536], [8.387, 3.154, 17.62], [0.9, 5.006, 5.227], [5.031, 9.695, 9.971], [0.764, 9.266, 9.528], [7.845, 8.108, 9.992], [8.866, 7.768, 12.367], [4.967, 3.49, 5.832], [1.839, 7.519, 5.737], [0.815, 8.754, 12.9], [8.409, 1.913, 5.709], [7.998, 6.759, 7.584], [3.024, 1.074, 8.071], [6.238, 5.211, 21.351], [7.35, 3.461, 21.061], [7.371, 6.936, 18.258], [10.071, 10.458, 20.863], [6.935, 5.588, 16.649], [7.68, 1.712, 22.875], [4.383, 7.66, 16.93], [4.871, 1.708, 22.827], [10.07, 3.454, 20.859], [3.574, 10.458, 22.45], [5.342, 0.162, 16.9], [2.101, 10.457, 21.058], [7.351, 10.463, 21.061], [4.48, 0.144, 18.769], [0.986, 1.708, 21.34], [8.978, 5.526, 18.148], [0.988, 8.708, 21.342], [2.429, 8.709, 22.872], [2.429, 1.711, 22.866], [8.826, 3.458, 22.448], [0.988, 5.207, 21.341], [2.58, 6.391, 16.387], [0.685, 6.006, 16.652], [0.256, 10.406, 16.873], [6.239, 8.712, 21.349], [5.95, 5.45, 19.196], [0.16, 6.816, 18.379], [6.928, 7.984, 16.573], [4.822, 10.461, 20.867], [4.261, 7.059, 18.921], [9.86, 10.255, 18.728], [8.825, 10.46, 22.45], [7.682, 5.209, 22.877], [10.221, 3.528, 18.512], [10.123, 1.709, 22.819], [4.872, 5.21, 22.825], [2.1, 6.958, 21.059], [6.235, 1.711, 21.35], [2.577, 0.556, 15.336], [3.962, 5.636, 15.19], [3.574, 6.957, 22.451], [3.572, 3.458, 22.45], [6.876, 1.825, 17.13], [10.068, 6.957, 20.859], [4.872, 8.708, 22.822], [9.021, 8.238, 18.352], [2.429, 5.208, 22.871], [0.881, 3.049, 17.009], [5.958, 1.684, 19.156], [8.828, 6.958, 22.45], [7.682, 8.714, 22.876], [2.823, 10.006, 17.638], [4.611, 3.625, 18.646], [8.837, 4.479, 15.311], [4.821, 6.958, 20.866], [10.124, 5.206, 22.816], [4.821, 3.458, 20.867], [2.101, 3.46, 21.054], [10.124, 8.703, 22.818], [8.971, 10.156, 14.425], [5.52, 3.238, 17.021], [6.092, 8.309, 19.168], [3.562, 5.21, 18.071], [1.811, 1.288, 17.048], [0.797, 5.099, 19.271], [7.35, 6.962, 21.066], [3.861, 9.505, 15.764], [5.608, 6.653, 15.505], [0.812, 8.878, 19.228], [7.548, 2.061, 15.158], [2.264, 8.238, 15.487], [9.64, 7.837, 15.501], [8.73, 3.062, 14.747], [3.356, 1.895, 18.438], [2.232, 7.307, 18.21], [6.197, 0.952, 12.043], [7.768, 0.928, 13.382], [6.706, 6.68, 13.804], [0.554, 9.316, 14.853], [8.315, 9.362, 16.196], [2.296, 8.849, 18.619], [8.203, 4.631, 16.865], [8.172, 0.284, 17.746], [8.618, 6.375, 14.555], [0.384, 1.575, 19.085], [9.499, 2.403, 13.482], [3.578, 8.861, 19.529], [5.026, 8.508, 14.457], [5.564, 7.762, 13.094], [3.788, 0.074, 12.09]]}, "structure_after_r2SCAN": {"cell_angstrom": [10.5, 10.5, 28.0], "elements": "Si O Si Si Si O O O O Si O O Si O O O O O Si O O Si O O Si Si O Si O Si O O O O Si O O Si O Si O O O Si Si O Si Si Si O Si O O O Si O O O O O O O O Si O O O O O Si O O Hf O Hf O O O O O O Hf O O O Hf Hf O Hf O O Hf Hf Hf O O Hf O Hf O O Hf Hf Hf O Hf O O O Hf O O Hf Hf Hf O O O O O O Hf O O Hf O O O O O O O O O O Hf O O Hf Hf O O O O Be O O O In O In In Be Be O In O O O O Be O", "tags": "000010011100010000011100110110011101101110000110110000111001101111001000221212122212212122222111211121122122221122122121122111222221111112111111111111111111111111", "positions_angstrom": [[8.664, 9.329, 6.117], [10.185, 8.838, 6.056], [7.684, 6.596, 5.97], [7.259, 2.282, 8.396], [7.834, 8.704, 11.469], [2.057, 10.131, 6.038], [5.978, 1.662, 7.602], [2.644, 5.465, 11.093], [4.419, 7.245, 12.015], [2.827, 2.38, 8.962], [9.453, 3.037, 5.123], [3.985, 9.291, 7.513], [4.941, 5.082, 6.143], [10.094, 10.394, 9.261], [10.035, 4.465, 7.372], [1.264, 8.725, 8.102], [8.048, 9.364, 7.637], [1.68, 3.224, 8.169], [7.469, 8.053, 8.436], [1.891, 9.892, 10.41], [3.602, 7.395, 9.514], [2.325, 0.584, 11.412], [6.226, 5.941, 5.627], [8.746, 0.332, 5.507], [5.276, 4.378, 9.069], [3.956, 6.391, 10.794], [8.416, 2.32, 7.28], [9.085, 0.708, 10.204], [4.182, 3.206, 9.143], [5.539, 1.998, 6.056], [4.389, 0.881, 5.786], [0.309, 6.156, 12.184], [0.089, 8.008, 10.334], [7.754, 1.252, 9.516], [3.386, 0.126, 6.827], [2.474, 1.9, 10.464], [0.456, 4.92, 9.815], [2.026, 5.938, 5.991], [8.556, 10.186, 11.396], [5.208, 10.217, 11.46], [6.769, 3.702, 9.004], [6.88, 1.986, 5.134], [7.811, 8.13, 5.369], [4.512, 8.522, 8.814], [0.859, 4.606, 8.286], [9.803, 1.955, 10.912], [0.094, 2.292, 12.302], [1.22, 8.806, 6.48], [1.11, 5.05, 11.3], [5.146, 5.367, 10.322], [9.922, 4.499, 5.743], [8.8, 5.603, 5.348], [1.813, 5.718, 7.591], [5.887, 7.891, 8.296], [-0.059, 7.711, 11.928], [0.87, 3.692, 12.145], [6.326, 8.966, 12.097], [4.932, 5.23, 7.747], [3.539, 5.602, 5.525], [1.191, 1.086, 12.489], [7.952, 2.965, 17.458], [0.9, 5.006, 5.227], [4.967, 9.682, 9.949], [0.731, 9.246, 9.514], [7.807, 8.108, 9.99], [8.8, 7.711, 12.309], [4.967, 3.49, 5.832], [1.839, 7.519, 5.737], [0.703, 8.784, 12.777], [8.409, 1.913, 5.709], [7.998, 6.759, 7.584], [3.024, 1.074, 8.071], [5.834, 4.942, 21.084], [6.946, 3.192, 20.794], [7.011, 6.72, 18.038], [9.667, 10.189, 20.596], [6.47, 5.329, 16.49], [7.276, 1.443, 22.608], [4.091, 7.404, 16.676], [4.467, 1.439, 22.56], [9.666, 3.185, 20.592], [3.17, 10.189, 22.183], [4.974, -0.073, 16.67], [1.698, 10.188, 20.791], [6.947, 10.194, 20.794], [4.087, -0.105, 18.524], [0.582, 1.439, 21.073], [8.608, 5.322, 17.869], [0.584, 8.439, 21.075], [2.026, 8.44, 22.605], [2.025, 1.442, 22.599], [8.422, 3.189, 22.181], [0.584, 4.938, 21.074], [2.257, 6.13, 16.07], [0.355, 5.726, 16.322], [-0.135, 10.188, 16.696], [5.835, 8.443, 21.082], [5.539, 5.158, 18.955], [-0.188, 6.576, 18.037], [6.727, 7.714, 16.307], [4.418, 10.192, 20.6], [3.874, 6.802, 18.646], [9.458, 9.975, 18.515], [8.421, 10.191, 22.182], [7.278, 4.94, 22.61], [9.811, 3.284, 18.287], [9.72, 1.44, 22.552], [4.468, 4.94, 22.558], [1.696, 6.689, 20.792], [5.832, 1.442, 21.083], [2.097, 0.27, 15.134], [3.666, 5.439, 14.858], [3.17, 6.688, 22.184], [3.168, 3.189, 22.183], [6.51, 1.602, 16.91], [9.665, 6.688, 20.592], [4.468, 8.439, 22.555], [8.651, 8.006, 18.178], [2.025, 4.939, 22.604], [0.405, 2.783, 16.736], [5.572, 1.445, 18.901], [8.424, 6.689, 22.183], [7.278, 8.445, 22.609], [2.452, 9.76, 17.4], [4.254, 3.404, 18.376], [8.494, 4.37, 15.179], [4.417, 6.69, 20.599], [9.72, 4.937, 22.549], [4.417, 3.189, 20.6], [1.697, 3.191, 20.787], [9.72, 8.434, 22.551], [8.714, 9.999, 14.198], [5.089, 2.934, 16.73], [5.704, 8.057, 18.909], [3.182, 4.952, 17.765], [1.407, 1.079, 16.891], [0.398, 4.859, 18.982], [6.946, 6.693, 20.799], [3.528, 9.268, 15.54], [5.31, 6.431, 15.249], [0.451, 8.614, 18.96], [7.356, 1.935, 15.012], [1.99, 7.979, 15.223], [9.458, 7.753, 15.404], [8.541, 2.952, 14.655], [2.966, 1.662, 18.206], [1.869, 7.06, 17.895], [6.106, 0.981, 11.874], [7.64, 0.904, 13.223], [6.547, 6.588, 13.63], [0.348, 9.277, 14.72], [7.998, 9.207, 15.932], [1.926, 8.589, 18.356], [7.787, 4.441, 16.676], [7.784, 0.051, 17.537], [8.433, 6.288, 14.472], [0.043, 1.325, 18.84], [9.392, 2.34, 13.418], [3.195, 8.585, 19.271], [4.829, 8.396, 14.306], [5.484, 7.734, 12.989], [3.719, 0.04, 12.088]]}, "run_times": ["melt and quench of 2 cells with the learned potential PET-MAD, 64 runs (162 atoms): 2,107 to 5,176 s each on 4 vCPUs (AMD EPYC, Intel Xeon).", "r²SCAN relaxation, 128 runs (162 atoms): 114 to 849 s each on 16 vCPUs (AMD EPYC, Intel Xeon).", "HSE06 single point, 4 runs (162 atoms): 663 to 802 s each on 16 vCPUs (Intel Xeon)."]}